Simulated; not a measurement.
{"formula": "YMgCuAg", "space_group": "F-43m", "property": "plasma frequency and Fermi velocity", "method": {"name": "r²SCAN", "program": "The DFT code and BoltzTraP2 26.3.1", "known_error": "In our tests on 28 metals, its plasma frequencies missed the measured ones by 13% in the median and were mostly too high, most of all in the magnets Fe and FeSn, at 1.7 and 2.6 times the measured."}, "notes": ["BoltzTraP2 interpolated the bands from 220 irreducible k-points. The sums over the Fermi surface are at 300 K, without spin–orbit coupling. The plasma frequency is Drude's, unscreened. All electrons are taken to have one mean free path λ, which isn't calculated. Correlations that make electrons heavier are left out."], "structure": {"cell": {"a": 6.805}, "sites": [["Y", "4a", 0, 0, 0], ["Mg", "4b", 0.5, 0.5, 0.5], ["Cu", "4c", 0.25, 0.25, 0.25], ["Ag", "4d", 0.75, 0.75, 0.75]], "relaxed_in": "r²SCAN", "starting_structure": "a calculated one from the Alexandria database"}, "values": {"plasma_frequency_eV": 5.55, "rms_fermi_velocity_1e5_m_per_s": 5.93, "resistivity_times_mean_free_path_1e-16_ohm_m2": 10.1}, "ground_state": {"method": "r²SCAN", "program": "dft", "energy_above_hull_meV_per_atom": 50, "magnetic_order": "none"}, "notes_on_the_results": {"notes": ["On their own k-mesh, these sums have 0.66 states per eV and atom at the Fermi level."]}, "run_times": {"this_property": ["r²SCAN single point with band energies, 5 runs (4 atoms, 8×8×8 k-mesh): from 9 s (bands at 45 k-points) to 23 s (bands at 320 k-points) on 4 vCPUs (AMD EPYC), summing to 74 s.", "BoltzTraP2, band interpolation and Boltzmann transport, 3 runs (4 atoms, 4 bands): from 9 s (220 irreducible k-points) to 11 s (45 irreducible k-points) on 4 vCPUs (Intel Xeon), summing to 30 s.", "Together these used 6.9 vCPU-minutes."]}}